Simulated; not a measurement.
{"formula": "Y2Pt3CuGe4", "space_group": "P-4m2", "property": "Bader charges", "method": {"name": "r²SCAN, with Bader's analysis of the density", "program": "our DFT code", "known_error": "In our tests on over 100 crystals, our DFT code's and VASP's mean charges of an element differed by 0.01 e in the median, and by about 0.3 e at most, in perchlorates, where our DFT code's match a calculation with all the electrons."}, "notes": ["Sites are numbered by element in the order of the structure's list, and are given only where an element's atoms differ by 0.05 e or more.", "A Bader charge is not an oxidation state: in a salt it's usually smaller, and in an alloy it also counts how the atoms share the space.", "Our own script averages the atoms' charges, and gives any maximum of the density on a bond between two like atoms of a non-metal or metalloid to those atoms.", "Electrons between the atoms, as in an electride, count as an atom's unless the density has a maximum there.", "The values leave out spin–orbit coupling."], "values": {"mean_charges_e": {"Y": 1.81, "Pt": -1.36, "Cu": -0.08, "Ge": 0.14}, "charges_of_unlike_sites_e": {"Pt1": -1.2, "Pt2": -1.44, "Ge1": 0.38, "Ge2": 0.38, "Ge3": -0.11}, "mean_basin_volumes_Å3": {"Y": 15.6, "Pt": 23.7, "Cu": 14.1, "Ge": 16.2}}, "structure": {"cell": {"a": 4.178, "c": 10.374}, "sites": [["Y", "2g", 0, 0.5, 0.2399], ["Pt", "1a", 0, 0, 0], ["Pt", "2g", 0, 0.5, 0.6331], ["Cu", "1b", 0.5, 0.5, 0], ["Ge", "1c", 0.5, 0.5, 0.5], ["Ge", "1d", 0, 0, 0.5], ["Ge", "2g", 0, 0.5, 0.8677]], "relaxed_in": "r²SCAN", "starting_structure": "a calculated one from the Alexandria database"}, "ground_state": {"method": "r²SCAN", "program": "our DFT code", "energy_above_hull_meV_per_atom": 1, "magnetic_order": "none"}, "run_times": {"this_property": ["Our DFT code, r²SCAN single point with Bader charges (10 atoms, 486 k-points): 45 s on 4 vCPUs (AMD EPYC)."]}}